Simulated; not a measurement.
{"formula": "VFe2Zn", "space_group": "P4/mmm", "property": "electric field gradients and quadrupole couplings", "method": {"name": "r²SCAN", "program": "dft", "known_error": "In our tests on 74 crystals, none a known magnet or with a U, 83 quadrupole couplings lay typically 10% from the measured ones, but small ones can be far off, and in four salts with nearly degenerate d orbitals Fe's Mössbauer splittings were mostly 1.6 to 3 times too large."}, "notes": ["The gradients are for atoms at rest. Vzz is the tensor's principal value of largest size. A coupling is the size of eQVzz/h, for the isotope's tabulated quadrupole moment Q (Stone, IAEA, INDC(NDS)-0833, 2021).", "The gradients are those of the magnetic state, whose order, uneven filling of the orbitals or slight distortion can give a site a gradient or an asymmetry that the structure's symmetry forbids. Where it makes a site's atoms differ, the largest is given. An NQR line leaves out the hyperfine field of that order, which would split it.", "The remaining notes are on the crystal's structure and ground state.", "r²SCAN puts the magnetic metals Cr, Fe and Co too low in energy beside many of their compounds, so one that has been made can seem unstable, most of all where that element is among its competing phases.", "r²SCAN can give a metal moments that are too large, or that the real one lacks, and can choose the wrong order."], "caution": "Some of these results are doubtful; see the notes after them.", "structure": {"cell": {"a": 3.028, "c": 5.442}, "sites": [["V", "1a", 0, 0, 0], ["Fe", "2h", 0.5, 0.5, 0.2408], ["Zn", "1b", 0, 0, 0.5]], "relaxed_in": "r²SCAN", "starting_structure": "a calculated one from the Alexandria database"}, "values": {"sites": {"V": {"Vzz_1e21_V_per_m2": 2.13, "asymmetry": 0.0, "Vzz_axis": "along c (towards a neighbouring Zn)", "isotope": "51V", "quadrupole_coupling_size_MHz": 2.68, "highest_NQR_line_MHz": 0.575}, "Fe": {"Vzz_1e21_V_per_m2": -0.04, "asymmetry": 0.0}, "Zn": {"Vzz_1e21_V_per_m2": -1.49, "asymmetry": 0.0, "isotope": "67Zn", "quadrupole_coupling_size_MHz": 4.41, "highest_NQR_line_MHz": 1.32}}}, "ground_state": {"method": "r²SCAN", "program": "dft", "energy_above_hull_meV_per_atom": 121, "magnetic_order": "antiferromagnetic"}, "notes_on_the_results": {"notes": ["By Löwdin's projections, V's d orbitals hold 3.99 electrons, and dxy + dx²−y² − (dxz + dyz)/2 − dz² is +0.01, with z along the axis of Vzz. These counts move charge from anions to cations, so they compare only between sites with like neighbours, and to about 0.03 electron. A positive imbalance makes Vzz more positive, but uneven p orbitals, which aren't counted, often outweigh it.", "At Fe and Zn, a coarser mesh of k-points may change the gradient by up to a quarter, or by 0.04 × 10²¹ V/m² where it is small."]}, "run_times": {"this_property": ["r²SCAN single point with electric field gradients, 2 runs (8 atoms, spin-polarised): 23 s (1,800 k-points) and 38 s (3,920 k-points) on 16 vCPUs (AMD EPYC).", "r²SCAN single point (8 atoms, 2,048 k-points, spin-polarised): 44 s on 16 vCPUs (AMD EPYC).", "Together these used 28 vCPU-minutes."]}}